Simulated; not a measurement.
{"material": "amorphous SiO₂/largely crystalline HfO₂ with an oxide layer of 50% Sn and 50% W, at 10.9×10¹⁴ cations/cm²", "family": "thinner and thicker dipole layers between amorphous silica and largely crystalline hafnia", "design": {"dopant": "W", "codopant": "Sn", "share": 50, "cations": 12}, "added_cations_1e14_per_cm2": {"Sn": 5.44, "W": 5.44}, "method": "Learned potentials made this structure. NEP89 quenched the two films, and PET-MAD relaxed them, and then, with every mass set to 25 u, melted the middle of the stack at 5000 K, held it at 3200 K for 4.5 ps, cooled it to 1400 K in 9 ps and then to 100 K, and relaxed it. r²SCAN at 500 eV (PAW, Γ point, dipole correction) then relaxed it for up to 12 steps, towards 0.12 eV/Å. Atoms tagged 0 stayed where the potentials put them, and those tagged 2 moved as one body. The undoped stacks' and crystalline oxides' values were calculated beforehand in the DFT code, with the same PAW files. A threshold shift is the vacuum step of a blank, which is the same stack with a layer of HfO₂, less this stack's. The blank's layer has as many cations as this one. What HSE06 adds to the blank is taken from a blank with eight. No cell was tested for whether bonds still join the silica to the hafnia.", "check_against_measurements": "At this dose the method failed its check. With La, Al and Y, mean shifts from the blank were 0.37 V off, where predicting no shift gives 0.29, though the three came out in the measured order. From the stack with no layer, which wasn't the check's zero, they were 0.20 V off. The measured values were interpolated or scaled from other doses, and the other elements and quantities are unchecked at this one. No measured shift was compared for Sn. No measured shift was compared for W.", "limits": "There is no silicon channel, gate metal or fixed charge, and the layer was put at the interface by hand. The potentials have no explicit long-range electrostatics. PET-MAD's energies favour large dipoles more than r²SCAN's do, so it probably exaggerates differences between layers. The slab's free faces can set its gap. The melt's height is fixed by an assumed volume for each oxide, which the added thickness mostly repeats.", "note": "This is one small glass. Its step scatters from glass to glass by 0.6 to 1.2 V, depending on the layer, so only the mean of many is a prediction. A state's shares are as the DFT code divides it among the atoms, and another division would give other shares.", "zero_of_the_shifts": "The blank only adds HfO₂ to HfO₂, which should shift nothing, yet its vacuum step lies 0.41 ± 0.05 V from that of the stack with no layer, for an unknown cause. So the zero of these shifts is unsure by about that much, and those from the blank were mostly more negative than the measured ones.", "threshold_shift_of_all_cells_V": {"mean": -0.424, "standard_error": 0.084, "cells": 115, "mean_from_the_stack_with_no_layer": -0.031}, "r2SCAN": {"vacuum_step_hafnia_less_silica_eV": -0.166, "slab_gap_eV": 1.471, "highest_filled_state_shares": {"O": 0.95, "Si": 0.0, "Hf": 0.05, "W": 0.0, "Sn": 0.0}, "lowest_empty_state_shares": {"O": 0.5, "Si": 0.03, "Hf": 0.0, "W": 0.14, "Sn": 0.33}, "threshold_shift_V": -1.071, "largest_force_left_eV_per_angstrom": 2.274, "dopants": {"Sn": {"effective_coordination_number": 4.88, "oxygen_bond_angstrom": 2.002, "share_of_its_oxygens_on_Si": 0.23, "share_of_its_oxygens_on_Hf": 0.31}, "W": {"effective_coordination_number": 4.2, "oxygen_bond_angstrom": 1.806, "share_of_its_oxygens_on_Si": 0.12, "share_of_its_oxygens_on_Hf": 0.24}}, "Si_O_Si_bridges": 43, "oxygens_on_one_Si": 10, "O_O_bonds": 0}, "structure_from_the_learned_potentials": {"cell_angstrom": [10.5, 10.5, 32.0], "elements": "O Si O O Si Si O O O O O Si O Si O Si O O Si O O O O Si Si O Si O Si O Si O O O Si Si O O Si O O O Si O Si O Si Si Si O O O Si Si O O O Si O O O O O O O Si O O O O O O O O O Hf Hf O O O O O O O O Hf O O O O O O O Hf O O O O O O Hf Hf O O O O Hf O Hf Hf O O O Hf Hf O O O O Hf O O O Hf O Hf O O O Hf Hf Hf O Hf O Hf O Hf Hf Hf Hf O O Hf O O O O O O O O O W W O O Sn Sn O O O O O O O O O O O O Sn O O O O Sn W W O Sn W Sn O O W", "tags": "100000110010011000101101101111001010101110010001001100001110001000001010212211122222122112221212211112211111122111121221112122222222221111221111111111111111111111111111111111111111111111", "positions_angstrom": [[6.182, 7.839, 9.83], [5.124, 1.172, 6.347], [5.323, 3.706, 8.685], [8.865, 1.651, 6.05], [7.66, 2.62, 6.569], [10.136, 1.412, 7.02], [6.744, 2.658, 13.472], [3.573, 0.609, 10.552], [8.237, 4.099, 6.316], [4.528, 6.225, 8.691], [10.054, 9.822, 11.738], [8.641, 9.618, 8.177], [7.549, 8.554, 5.325], [2.365, 1.423, 11.339], [2.498, 2.918, 11.945], [0.167, 6.698, 8.711], [8.772, 8.165, 7.475], [3.753, 8.69, 9.152], [2.901, 9.998, 9.511], [9.89, 0.076, 7.898], [9.355, 1.718, 10.411], [5.91, 9.848, 20.608], [0.75, 8.021, 7.915], [8.974, 6.551, 11.38], [1.116, 9.503, 11.802], [2.434, 0.303, 8.211], [6.344, 8.159, 11.393], [7.875, 7.705, 11.695], [1.988, 4.255, 11.117], [3.168, 4.442, 10.029], [5.025, 7.752, 8.735], [9.002, 6.321, 5.506], [6.112, 1.974, 10.444], [10.246, 2.674, 8.048], [6.73, 2.246, 15.159], [6.013, 2.256, 8.882], [8.86, 0.834, 19.124], [3.163, 4.462, 7.287], [0.068, 2.517, 9.685], [1.821, 5.515, 12.138], [5.761, 9.576, 11.788], [3.552, 1.296, 5.967], [1.809, 5.321, 6.985], [1.799, 0.355, 12.432], [9.44, 5.14, 6.535], [1.423, 5.681, 8.538], [2.34, 0.419, 6.601], [0.991, 6.65, 12.978], [8.935, 7.883, 5.866], [7.305, 10.165, 7.452], [1.646, 9.34, 10.289], [1.833, 6.273, 16.857], [4.047, 4.688, 8.679], [1.264, 8.144, 6.366], [5.156, 1.198, 7.985], [0.493, 4.634, 6.265], [5.401, 7.162, 12.357], [8.945, 0.237, 11.004], [8.398, 9.78, 9.779], [9.471, 5.82, 8.012], [0.996, 1.225, 6.195], [10.416, 8.448, 5.462], [0.507, 3.924, 10.425], [2.024, 6.709, 6.119], [6.22, 2.295, 5.857], [6.49, 9.203, 6.404], [7.465, 2.416, 8.173], [5.609, 8.139, 7.259], [10.002, 6.969, 10.169], [2.268, 9.375, 6.078], [1.338, 1.597, 10.076], [5.518, 10.246, 5.669], [4.544, 4.996, 26.625], [5.433, 5.026, 22.89], [7.029, 10.244, 24.857], [8.504, 3.245, 26.244], [9.52, 6.75, 22.484], [8.547, 8.795, 22.108], [0.38, 6.694, 20.987], [1.779, 3.242, 24.858], [4.547, 8.494, 26.622], [7.026, 3.246, 24.862], [9.751, 3.253, 24.657], [4.547, 1.494, 26.622], [2.967, 3.612, 21.711], [5.914, 4.996, 25.152], [4.504, 10.247, 24.665], [1.881, 4.872, 19.25], [6.42, 4.413, 19.404], [1.779, 6.741, 24.861], [2.104, 1.49, 26.672], [9.799, 1.497, 26.61], [6.008, 3.455, 15.924], [0.666, 4.992, 25.144], [3.501, 10.105, 19.718], [7.358, 8.496, 26.673], [2.104, 4.989, 26.674], [8.665, 1.388, 21.93], [3.564, 1.235, 22.087], [5.812, 1.35, 23.139], [1.857, 1.735, 21.146], [0.669, 8.491, 25.141], [4.5, 6.747, 24.666], [5.81, 8.496, 23.066], [5.728, 6.84, 20.939], [0.476, 1.622, 23.071], [7.558, 2.488, 19.67], [8.571, 3.804, 20.705], [6.264, 4.698, 17.506], [0.669, 1.491, 25.141], [7.36, 1.494, 26.672], [8.009, 3.376, 17.834], [6.19, 3.012, 21.287], [9.838, 10.374, 22.517], [4.696, 2.977, 22.539], [2.104, 8.493, 26.672], [2.607, 7.594, 19.298], [7.028, 6.744, 24.862], [1.782, 10.242, 24.855], [1.506, 4.958, 21.297], [8.226, 6.576, 20.906], [3.382, 8.791, 22.161], [9.797, 4.997, 26.618], [9.491, 3.201, 22.476], [9.799, 8.493, 26.613], [8.505, 6.743, 26.245], [4.499, 3.25, 24.667], [9.752, 6.746, 24.656], [7.357, 4.994, 26.675], [3.25, 3.241, 26.251], [8.505, 10.243, 26.242], [5.916, 1.494, 25.15], [9.755, 10.245, 24.656], [3.251, 10.241, 26.248], [0.461, 8.399, 22.948], [6.935, 5.035, 21.315], [5.592, 9.064, 17.822], [4.498, 6.976, 22.53], [3.251, 6.741, 26.251], [5.917, 8.495, 25.15], [4.858, 10.198, 22.388], [8.318, 4.984, 22.882], [0.381, 5.012, 23.0], [1.628, 8.358, 21.105], [8.026, 8.582, 18.823], [1.009, 6.604, 14.59], [0.461, 3.203, 21.059], [4.376, 1.177, 13.21], [1.059, 10.371, 21.369], [8.247, 1.942, 15.531], [8.544, 9.824, 16.764], [8.223, 5.067, 11.392], [8.872, 7.44, 15.396], [3.993, 0.626, 14.936], [5.703, 6.822, 14.146], [3.828, 0.588, 17.19], [0.548, 0.142, 17.493], [1.899, 1.575, 17.367], [7.212, 8.298, 20.652], [7.942, 0.571, 12.202], [2.774, 6.432, 21.788], [3.616, 9.477, 14.811], [10.474, 9.067, 19.704], [4.354, 5.44, 17.88], [6.943, 5.527, 14.097], [2.26, 1.916, 19.244], [0.003, 8.057, 17.32], [9.736, 5.336, 16.885], [6.237, 8.274, 15.056], [2.518, 1.574, 15.37], [6.9, 6.418, 17.018], [9.398, 3.36, 16.345], [0.694, 3.027, 16.925], [1.468, 8.146, 12.586], [9.561, 4.064, 14.409], [5.849, 1.44, 18.926], [7.322, 8.304, 16.841], [10.365, 6.807, 16.092], [2.744, 6.102, 18.322], [5.83, 0.887, 15.345], [8.107, 4.193, 13.164], [4.844, 10.461, 18.674], [6.047, 0.994, 12.107], [9.915, 6.453, 12.675], [4.3, 6.168, 14.847], [9.628, 9.879, 18.346]]}, "structure_after_r2SCAN": {"cell_angstrom": [10.5, 10.5, 32.0], "elements": "O Si O O Si Si O O O O O Si O Si O Si O O Si O O O O Si Si O Si O Si O Si O O O Si Si O O Si O O O Si O Si O Si Si Si O O O Si Si O O O Si O O O O O O O Si O O O O O O O O O Hf Hf O O O O O O O O Hf O O O O O O O Hf O O O O O O Hf Hf O O O O Hf O Hf Hf O O O Hf Hf O O O O Hf O O O Hf O Hf O O O Hf Hf Hf O Hf O Hf O Hf Hf Hf Hf O O Hf O O O O O O O O O W W O O Sn Sn O O O O O O O O O O O O Sn O O O O Sn W W O Sn W Sn O O W", "tags": "100000110010011000101101101111001010101110010001001100001110001000001010212211122222122112221212211112211111122111121221112122222222221111221111111111111111111111111111111111111111111111", "positions_angstrom": [[6.218, 7.768, 9.798], [5.124, 1.172, 6.347], [5.323, 3.706, 8.685], [8.865, 1.651, 6.05], [7.66, 2.62, 6.569], [10.136, 1.412, 7.02], [6.928, 2.494, 13.355], [3.598, 0.614, 10.54], [8.237, 4.099, 6.316], [4.528, 6.225, 8.691], [10.116, 9.762, 11.742], [8.641, 9.618, 8.177], [7.549, 8.554, 5.325], [2.384, 1.412, 11.337], [2.514, 2.901, 11.951], [0.167, 6.698, 8.711], [8.772, 8.165, 7.475], [3.753, 8.69, 9.152], [2.917, 10.0, 9.508], [9.89, 0.076, 7.898], [9.381, 1.661, 10.428], [7.182, 9.186, 20.703], [0.75, 8.021, 7.915], [9.086, 6.511, 11.412], [1.18, 9.48, 11.817], [2.434, 0.303, 8.211], [6.392, 8.058, 11.369], [7.926, 7.612, 11.686], [2.007, 4.214, 11.09], [3.174, 4.372, 9.996], [5.025, 7.752, 8.735], [9.002, 6.321, 5.506], [6.139, 1.958, 10.434], [10.246, 2.674, 8.048], [7.106, 1.9, 14.972], [6.013, 2.256, 8.882], [9.446, 0.46, 18.903], [3.163, 4.462, 7.287], [0.073, 2.487, 9.688], [1.901, 5.522, 12.03], [5.789, 9.488, 11.694], [3.552, 1.296, 5.967], [1.809, 5.321, 6.985], [1.849, 0.34, 12.435], [9.44, 5.14, 6.535], [1.423, 5.681, 8.538], [2.34, 0.419, 6.601], [1.142, 6.628, 12.958], [8.935, 7.883, 5.866], [7.305, 10.165, 7.452], [1.68, 9.336, 10.296], [2.386, 5.656, 16.667], [4.047, 4.688, 8.679], [1.264, 8.144, 6.366], [5.156, 1.198, 7.985], [0.493, 4.634, 6.265], [5.484, 7.067, 12.354], [9.002, 0.157, 11.006], [8.442, 9.725, 9.776], [9.471, 5.82, 8.012], [0.996, 1.225, 6.195], [10.416, 8.448, 5.462], [0.518, 3.889, 10.426], [2.024, 6.709, 6.119], [6.22, 2.295, 5.857], [6.49, 9.203, 6.404], [7.465, 2.416, 8.173], [5.609, 8.139, 7.259], [10.066, 6.972, 10.181], [2.268, 9.375, 6.078], [1.354, 1.579, 10.075], [5.518, 10.246, 5.669], [5.764, 4.251, 26.531], [6.614, 4.294, 22.811], [8.248, 9.5, 24.764], [9.723, 2.5, 26.15], [10.701, 6.021, 22.449], [9.652, 7.861, 22.401], [1.575, 6.05, 20.956], [2.998, 2.497, 24.765], [5.766, 7.749, 26.528], [8.245, 2.501, 24.768], [10.971, 2.508, 24.563], [5.766, 0.75, 26.528], [4.001, 2.839, 21.628], [7.133, 4.251, 25.058], [5.724, 9.502, 24.571], [2.567, 4.264, 19.088], [7.419, 4.08, 19.256], [2.998, 5.997, 24.767], [3.324, 0.745, 26.578], [11.018, 0.752, 26.517], [6.428, 3.031, 15.871], [1.885, 4.247, 25.05], [4.469, 9.302, 19.715], [8.578, 7.751, 26.579], [3.323, 4.244, 26.58], [9.776, 0.604, 22.136], [4.675, 0.472, 21.954], [6.961, 0.705, 23.003], [2.913, 0.973, 21.1], [1.888, 7.746, 25.048], [5.72, 6.002, 24.572], [6.957, 7.762, 23.012], [6.967, 6.21, 20.944], [1.727, 0.804, 22.902], [8.18, 2.056, 19.383], [9.459, 2.875, 20.596], [6.9, 4.283, 17.397], [1.888, 0.746, 25.047], [8.579, 0.749, 26.578], [8.525, 2.856, 17.496], [6.956, 2.469, 20.972], [10.922, 9.508, 22.323], [5.735, 2.255, 22.455], [3.324, 7.748, 26.578], [3.303, 7.016, 19.071], [8.247, 6.0, 24.768], [3.001, 9.497, 24.762], [2.625, 4.246, 21.217], [9.432, 5.885, 20.785], [4.568, 8.024, 22.224], [11.017, 4.252, 26.524], [10.588, 2.4, 22.367], [11.018, 7.748, 26.519], [9.724, 5.998, 26.152], [5.718, 2.505, 24.573], [10.971, 6.001, 24.563], [8.576, 4.25, 26.581], [4.469, 2.496, 26.157], [9.724, 9.498, 26.148], [7.136, 0.749, 25.056], [10.974, 9.5, 24.563], [4.471, 9.496, 26.154], [1.71, 7.701, 22.873], [8.073, 4.389, 21.244], [6.306, 8.574, 17.611], [5.688, 6.24, 22.468], [4.47, 5.996, 26.157], [7.136, 7.75, 25.056], [6.065, 9.508, 22.356], [9.513, 4.23, 22.724], [1.6, 4.293, 22.915], [2.934, 7.624, 21.141], [8.699, 7.85, 18.599], [1.407, 6.42, 14.52], [1.52, 2.484, 20.941], [4.52, 1.028, 13.237], [2.099, 9.547, 21.015], [8.664, 1.583, 15.124], [9.142, 9.436, 16.815], [8.427, 4.999, 11.358], [9.505, 7.093, 15.471], [4.395, 0.152, 14.867], [5.957, 6.68, 14.108], [4.413, -0.086, 16.976], [1.282, -0.596, 17.92], [2.3, 1.034, 17.42], [8.478, 7.664, 20.691], [7.982, 0.414, 12.189], [4.057, 5.669, 21.476], [4.222, 9.004, 14.428], [10.184, 8.782, 20.268], [4.975, 4.847, 17.782], [7.056, 5.284, 13.896], [3.258, 1.263, 19.075], [0.636, 7.491, 17.505], [10.288, 4.809, 16.74], [6.868, 7.981, 14.921], [2.826, 0.842, 15.432], [7.35, 5.973, 16.691], [9.858, 2.907, 16.035], [1.007, 2.325, 16.809], [1.583, 8.15, 12.613], [9.818, 3.87, 14.222], [6.561, 0.791, 18.724], [7.985, 7.818, 16.668], [10.978, 6.358, 16.169], [3.353, 5.514, 18.135], [6.247, 0.507, 15.087], [8.297, 3.991, 13.052], [5.462, 9.913, 18.42], [6.114, 0.889, 12.037], [10.049, 6.481, 12.702], [4.631, 6.14, 15.006], [10.087, 9.37, 18.435]]}, "run_times": ["melt and quench of 2 cells with the learned potential PET-MAD, 64 runs (186 atoms): 2,515 to 9,291 s each on 4 vCPUs (AMD EPYC, Intel Xeon).", "r²SCAN relaxation, 127 runs (186 atoms): 167 to 864 s each on 16 vCPUs (AMD EPYC, Intel Xeon).", "HSE06 single point, 4 runs (186 atoms): 613 to 890 s each on 16 vCPUs (AMD EPYC)."]}